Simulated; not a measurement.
{"formula": "V3Ga", "space_group": "Pm-3n", "property": "relaxed structure and ground state", "method": {"name": "r²SCAN+D4", "program": "dft", "in_general": "The crystal is relaxed with density functional theory in a plane-wave PAW code, using r²SCAN+D4, with spin. That is r²SCAN, a meta-GGA functional, with the D4 correction for dispersion forces. DFT starts from a learned potential's guess (PET-MAD or PET-OMat) where that lies near the starting structure, and from the starting structure too where the guess goes far. A few collinear magnetic orders are tried wherever a moment survives, and the relaxation keeps the starting symmetry unless such an order lowers it. All this is at 0 K, for perfectly ordered crystals, without zero-point energy, spin–orbit coupling or a Hubbard U. D4 adds an attraction between pairs of atoms, whose strength goes by their elements, their numbers of neighbours and their estimated charges, and a term for triples. For many elements the pairs' strength can change abruptly with the number of neighbours, which put steps of up to 40 meV per atom in the energies of their measured crystals as we scaled the cells. Such steps turned up with Be, Na, Mg, K, Ca, Cr, Mn, Fe, Co, Ni, Rb, Sr, Tc, Ru, Pd, In, Sn, Cs, Ba, Eu, Re, Os, Tl and Pb, though seldom with some of them. Smaller ones, of up to about 7 meV per atom, also turned up with some of the other elements, most often Mo and W.", "caveats": ["In our tests, without D4, r²SCAN made most magnetic metals' net moments too large, a few by over half. A weak moment can be several times too large, and even a large one may not be real."]}, "notes": ["In our tests, without D4, r²SCAN made most magnetic metals' net moments too large, a few by over half. A weak moment can be several times too large, and even a large one may not be real."], "structure": {"cell": {"a": 4.8}, "sites": [["V", "6c", 0.25, 0, 0.5], ["Ga", "2a", 0, 0, 0]], "relaxed_in": "r²SCAN+D4", "starting_structure": "a calculated one from the Materials Project", "before_relaxation": {"space_group": "Pm-3n", "cell": {"a": 4.764}, "sites": [["V", "6c", 0.25, 0, 0.5], ["Ga", "2a", 0, 0, 0]]}}, "values": {"volume_Å3_per_atom": 13.83, "density_g_per_cm3": 6.68, "formation_energy_eV_per_atom": -0.254, "band_gap_eV": 0.0, "magnetic_order": "antiferromagnetic", "net_spin_moment_μB_per_formula_unit": 0.0, "largest_atomic_spin_moment_μB": 1.16}, "notes_on_the_results": {"notes": ["Relaxed V₃Ga: space group Pm-3n, 8 atoms in the primitive cell, 13.83 Å³ per atom, 6.68 g/cm³", "Neighbours: V has 10 V (2 at 2.40 and 8 at 2.94 Å) and 4 Ga at 2.68 Å. Ga has 12 V at 2.68 Å [icosahedron].", "Formation energy: −0.254 eV per atom, from bcc V (space group Im-3m) and α-Ga (space group Cmce).", "Magnetism: antiferromagnetic, with no net moment. Spins are opposed in all of the V–V pairs at 2.40 Å and in half at 2.94 Å. The spins form alternating (111) layers, 1.4 Å apart. The moments within atomic spheres, whose radii are about 0.4 of each atom's shortest bond and so grow with it, are V ±1.16 μB.", "This is the lowest state found from 11 collinear starts. On the structure relaxed from parallel spins, rougher runs with fewer k-points give the states these energies in meV per V, by the share of V–V pairs that are opposed: 2/3 at 2.37 Å and 2/3 at 2.91 Å (0.5 to 1.0 μB on V), −8.2; parallel (0.4 μB on V), 0; this order (all at 2.37 Å and half at 2.91 Å), +4.4; all at 2.37 Å (0.5 μB on only 1/3 of the V), +10.6. With each relaxed and with the full k-points, this state lies 19.0 meV per V below parallel spins. The order that is lowest in the list ends 8.5 meV per V above this one. The list leaves out further states, from +10.7 up.", "This order strains the crystal by up to 0.8% and shifts atoms by up to 0.05 Å, which is averaged out in the structure above.", "Band gap (r²SCAN+D4): none, so it is a metal. The density of states at the Fermi level, averaged over about 0.1 eV, is 0.87 per eV per atom."]}, "run_times": {"this_calculation": ["r²SCAN+D4 single point, 10 runs (8 atoms): from 4 s (5×5×5 k-mesh, spin-polarised) to 27 s (864 k-points, spin-polarised) on 4 vCPUs (AMD EPYC), summing to 83 s.", "r²SCAN+D4 single point, 3 runs (16 atoms, spin-polarised, light settings): from 6 s (6×6×6 k-mesh) to 8 s (250 k-points) on 16 vCPUs (AMD EPYC), summing to 21 s.", "r²SCAN+D4 relaxation, 4 runs (spin-polarised): from 5 s (8 atoms, 500 k-points, 6 steps) to 25 s (16 atoms, 180 k-points, 6 steps) on 16 vCPUs (AMD EPYC), summing to 61 s.", "r²SCAN+D4 single point, 4 runs (8 atoms, 500 k-points, spin-polarised, light settings): 23 s to 3.6 min each on 4 vCPUs (AMD EPYC), summing to 6.5 min.", "r²SCAN+D4 single point (16 atoms, 432 k-points, spin-polarised): 2.2 min on 16 vCPUs (Intel Xeon).", "r²SCAN+D4 single point with band energies (8 atoms, 864 k-points, bands at 213 k-points, spin-polarised): 21 s on 16 vCPUs (AMD EPYC).", "Together these used 95 vCPU-minutes."]}}